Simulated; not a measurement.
{"formula": "Ca3Pd4Si4", "space_group": "Immm", "property": "plasma frequency and Fermi velocity", "method": {"name": "r²SCAN", "program": "The DFT code and BoltzTraP2 26.3.1", "known_error": "In our tests on 28 metals, its plasma frequencies missed the measured ones by 13% in the median and were mostly too high, most of all in the magnets Fe and FeSn, at 1.7 and 2.6 times the measured."}, "notes": ["BoltzTraP2 interpolated the bands from 1208 irreducible k-points. The sums over the Fermi surface are at 300 K, without spin–orbit coupling. The plasma frequency is Drude's, unscreened. All electrons are taken to have one mean free path λ, which isn't calculated. Correlations that make electrons heavier are left out."], "values": {"plasma_frequency_eV": 4.24, "rms_fermi_velocity_1e5_m_per_s": 5.77, "resistivity_times_mean_free_path_1e-16_ohm_m2": 16.6, "lowest_plasma_frequency_eV": 3.04, "highest_plasma_frequency_eV": 4.99, "resistivity_times_mean_free_path_along_best_axis_1e-16_ohm_m2": 12.2, "resistivity_times_mean_free_path_along_worst_axis_1e-16_ohm_m2": 33.7}, "structure": {"cell": {"a": 4.171, "b": 4.238, "c": 24.012}, "sites": [["Ca", "2a", 0, 0, 0], ["Ca", "4j", 0.5, 0, 0.1448], ["Pd", "4i", 0, 0, 0.248], ["Pd", "4j", 0.5, 0, 0.4014], ["Si", "4i", 0, 0, 0.4519], ["Si", "4j", 0.5, 0, 0.3022]], "relaxed_in": "r²SCAN", "starting_structure": "a calculated one from the Alexandria database"}, "ground_state": {"method": "r²SCAN", "program": "dft", "energy_above_hull_meV_per_atom": 18, "magnetic_order": "none"}, "notes_on_the_results": {"notes": ["The plasma frequency is 4.99 eV along a, 4.45 along b and 3.04 along c, with a root mean square of 4.24. On their own k-mesh, these sums have 0.40 states per eV and atom at the Fermi level.", "The resistivity times λ is 12.2 × 10⁻¹⁶ Ω m² along a, 14.4 along b and 33.7 along c, with a harmonic mean of 16.6."]}, "run_times": {"this_property": ["r²SCAN single point with band energies, 7 runs (11 atoms, 200 k-points): from 11 s (bands at 82 k-points) to 38 s (bands at 1,208 k-points) on 16 vCPUs (AMD EPYC), summing to 2.5 min.", "BoltzTraP2, band interpolation and Boltzmann transport, 4 runs (11 atoms, 9 bands): from 5 s (82 irreducible k-points) to 15 s (1,208 irreducible k-points) on 4 vCPUs (AMD EPYC), summing to 33 s.", "Together these used 43 vCPU-minutes."]}}